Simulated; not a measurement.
{"formula": "Rb3Sr2CeO6", "space_group": "C2/m", "property": "relaxed structure and formation energy", "method": {"name": "r²SCAN", "program": "dft", "known_error": "On oxides and halides in our tests, it missed measured formation enthalpies by 0.07 eV per atom and volumes by 1% on average. Its competing phases and elements may have used any of our builds. Put on one zero, their energies agreed within 0.13 meV per atom in nine of ten, but about one magnetic run in fifty ended in another state."}, "notes": ["A learned potential took the relaxation's first steps, and DFT finished it. No distortion of lower symmetry was looked for, except any that an order of spins or orbitals brings, so the crystal may be unstable against one.", "The hull is built from a list of measured and predicted phases of these elements, in the same method. Most of those were relaxed by a learned potential and then loosely by DFT, which in a few left the potential's cell as it was.", "The states at the Fermi level are averaged over about 0.1 eV.", "A label such as Rb1 counts that element's sites, in the structure's order.", "The formation energy is relative to bcc Rb, fcc Sr (ferromagnetic in r²SCAN, unlike the real metal; the moments lower that metal by about 8 meV per Sr atom), fcc Ce and O₂ molecules.", "Our list of phases has no other structure of this formula, so none was compared.", "r²SCAN leaves the 4f electron of trivalent Ce at the Fermi level, which can make an insulator a metal. A partly filled 4f shell has several states in r²SCAN, and a calculation can end in one that is up to 0.1 eV per atom above the lowest.", "Without a U, r²SCAN can turn an insulating oxide or halide with moments into a metal.", "r²SCAN can give a metal moments that are too large, or that the real one lacks, and can choose the wrong order."], "caution": "Some of these results are doubtful; see the notes after them.", "values": {"formation_energy_eV_per_atom": -2.414, "energy_above_hull_meV_per_atom": 57, "cohesive_energy_eV_per_atom": 4.65, "band_gap_eV": 0.0, "states_at_fermi_level_per_eV_per_atom": 0.89, "unenhanced_sommerfeld_coefficient_mJ_per_K2_per_mol_of_atoms": 2.09, "density_g_per_cm3": 4.87, "volume_Å3_per_atom": 18.99, "magnetic_order": "ferromagnetic", "kind_of_order_is_decided_in_this_method": false, "net_moment_μB_per_formula_unit": 1.0, "dimensions_of_bonding": 3, "is_polar": false, "nearest_neighbours_Å": {"Ce–O": 2.26, "Sr–O": 2.54, "Rb–O": 2.87}, "neighbours": {"Rb1": "6 O (4 at 2.87 and 2 at 3.09 Å) [RbO₆ octahedron, angles 70 to 110°]", "Rb2": "6 O (4 at 2.88 and 2 at 3.08 Å) [RbO₆ octahedron, angles 70 to 105°]", "Sr": "6 O (4 at 2.54 and 2 at 2.55 Å) [SrO₆ octahedron, angles 74 to 99°]", "Ce": "6 O (4 at 2.26 and 2 at 2.27 Å) [CeO₆ octahedron, angles 86 to 94°]", "O1": "1 Ce at 2.27 Å, 2 Sr at 2.55 Å and 3 Rb (2 at 2.88 and 1 at 3.09 Å)", "O2": "1 Ce at 2.26 Å, 2 Sr at 2.54 Å and 3 Rb (1 at 2.87, 1 at 2.88 and 1 at 3.08 Å)"}, "shortest_distances_of_other_pairs_Å": {"Rb–Rb": 3.64, "Sr–Sr": 3.67, "Sr–Ce": 3.68, "Rb–Sr": 3.86, "Rb–Ce": 3.88}, "lowest_mixture_of_other_formulas": [{"formula": "Rb2SrCeO4", "space_group": "P2/m", "share_of_atoms": 0.667, "formation_energy_eV_per_atom": -2.681, "structure_is_from": "Alexandria"}, {"formula": "Rb2O2", "space_group": "Immm", "share_of_atoms": 0.167, "formation_energy_eV_per_atom": -1.125, "structure_is_from": "the Materials Project"}, {"formula": "SrO", "space_group": "Fm-3m", "share_of_atoms": 0.167, "formation_energy_eV_per_atom": -2.976, "structure_is_from": "the Materials Project"}], "energy_above_that_mixture_meV_per_atom": 57}, "structure": {"cell": {"a": 6.377, "b": 11.029, "c": 6.82, "beta": 108.15}, "sites": [["Rb", "2a", 0, 0, 0], ["Rb", "4g", 0, 0.3303, 0], ["Sr", "4h", 0, 0.1665, 0.5], ["Ce", "2d", 0, 0.5, 0.5], ["O", "4i", 0.2633, 0, 0.6886], ["O", "8j", 0.2119, 0.3502, 0.6858]], "relaxed_in": "r²SCAN", "before_relaxation": {"source": "a calculated one from the Alexandria database", "space_group": "C2/m", "cell": {"a": 6.446, "b": 11.149, "c": 6.895, "beta": 108.22}, "sites": [["Rb", "2a", 0, 0, 0], ["Rb", "4g", 0, 0.3317, 0], ["Sr", "4h", 0, 0.1665, 0.5], ["Ce", "2d", 0, 0.5, 0.5], ["O", "4i", 0.2626, 0, 0.6868], ["O", "8j", 0.212, 0.3501, 0.6854]]}}, "notes_on_the_results": {"notes": ["Through its 6 O, Sr shares edges with 3 Sr and 3 Ce. Through its 6 O, Ce shares edges with 6 Sr. That count leaves out Rb.", "The magnetic order is undecided, since the lowest states are too close to rank with confidence.", "Its Fermi level lies less than 0.1 eV below a gap of about 2.6 eV, with 1 hole between them for every 12 atoms."]}, "run_times": {"relaxation_and_ground_state": ["The learned potential PET-MAD, first guess at the structure, which DFT may not use (12 atoms): 10 s on 4 vCPUs (Intel Xeon).", "r²SCAN single point, 11 runs (12 atoms): from 7 s (100 k-points, light settings) to 81 s (100 k-points, spin-polarised, light settings) on 4 vCPUs, summing to 7.4 min.", "r²SCAN single point, 23 runs (spin-polarised): from 13 s (24 atoms, 48 k-points, light settings) to 99 s (24 atoms, 256 k-points) on 16 vCPUs (Intel Xeon), summing to 10 min.", "r²SCAN relaxation (12 atoms, 180 k-points, spin-polarised, 5 steps): 27 s on 16 vCPUs (Intel Xeon).", "r²SCAN single point with band energies, 2 runs (12 atoms, 8×8×8 k-mesh, spin-polarised): 32 s (bands at 59 k-points) and 41 s (bands at 306 k-points) on 16 vCPUs (Intel Xeon).", "Together these used 3.7 vCPU-hours."]}}